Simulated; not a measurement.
{"formula": "Ba2MnMoO6", "space_group": "R-3m", "property": "relaxed structure and formation energy", "method": {"name": "r²SCAN+U (U = 1.7 eV on Mn and 2.7 eV on Mo)", "program": "dft", "known_error": "On oxides and halides with a U in our tests, it missed measured formation enthalpies by 0.03 eV per atom and volumes by 1% on average. Its competing phases and elements may have used any of our builds. Put on one zero, their energies agreed within 0.13 meV per atom in nine of ten, but about one magnetic run in fifty ended in another state."}, "notes": ["A learned potential took the relaxation's first steps, and DFT finished it. No distortion of lower symmetry was looked for, except any that an order of spins or orbitals brings, so the crystal may be unstable against one.", "The hull is built from a list of measured and predicted phases of these elements, in the same method. Most of those were relaxed by a learned potential and then loosely by DFT, which in a few left the potential's cell as it was.", "The energies of the metals with a U, and of O₂, F₂ and Cl₂, each have a shift that is fitted to measured formation enthalpies.", "A label such as Ba1 counts that element's sites, in the structure's order.", "The formation energy is relative to bcc Ba, Mn's fitted energy, Mo's fitted energy and O₂'s fitted energy.", "Its gap is called direct or indirect in the zone of the magnetic cell, which is twice as large as the crystal's primitive cell and folds its bands.", "In our tests on oxides of divalent Mn or Ni, the gap in r²SCAN with a U was mostly too narrow, by up to 1.8 eV.", "r²SCAN+U can choose the wrong magnetic order, or give one to a crystal that really has none."], "caution": "Some of these results are doubtful; see the notes after them.", "structure": {"cell": {"a": 5.856, "c": 28.857}, "sites": [["Ba", "6c", 0, 0, 0.1288], ["Ba", "6c", 0, 0, 0.2809], ["Mn", "6c", 0, 0, 0.4036], ["Mo", "3a", 0, 0, 0], ["Mo", "3b", 0, 0, 0.5], ["O", "18h", 0.154, 0.846, 0.0385], ["O", "18h", 0.1537, 0.8463, 0.4606]], "relaxed_in": "r²SCAN+U (U = 1.7 eV on Mn and 2.7 eV on Mo)", "before_relaxation": {"source": "a calculated one from the Alexandria database", "space_group": "R-3m", "cell": {"a": 5.94, "c": 29.31}, "sites": [["Ba", "6c", 0, 0, 0.1289], ["Ba", "6c", 0, 0, 0.281], ["Mn", "6c", 0, 0, 0.4039], ["Mo", "3a", 0, 0, 0], ["Mo", "3b", 0, 0, 0.5], ["O", "18h", 0.1543, 0.8457, 0.0386], ["O", "18h", 0.1542, 0.8458, 0.4606]]}}, "values": {"formation_energy_eV_per_atom": -2.607, "energy_above_hull_meV_per_atom": 52, "band_gap_eV": 1.17, "gap_is_direct": true, "least_direct_gap_eV": 1.17, "density_g_per_cm3": 6.06, "volume_Å3_per_atom": 14.28, "magnetic_order": "antiferromagnetic", "kind_of_order_is_decided_in_this_method": true, "net_moment_μB_per_formula_unit": 0.0, "dimensions_of_bonding": 3, "is_polar": false, "nearest_neighbours_Å": {"Mo–O": 1.92, "Mn–O": 2.04, "Ba–O": 2.83}, "neighbours": {"Ba1": "12 O (3 at 2.88, 6 at 2.93 and 3 at 3.04 Å) [BaO₁₂ anticuboctahedron]", "Ba2": "12 O (3 at 2.83, 6 at 2.96 and 3 at 3.19 Å) [BaO₁₂ cuboctahedron]", "Mn": "6 O (3 at 2.04 and 3 at 2.27 Å) [MnO₆ octahedron, uneven bonds, angles 73 to 101°]", "Mo1 and Mo2": "6 O at 1.92 to 1.93 Å [MoO₆ octahedron]", "O1 and O2": "1 Mo at 1.92 to 1.93 Å, 1 Mn at 2.04 to 2.27 Å (Mo–O–Mn 83 to 171°) and 4 Ba at 2.83 to 3.19 Å"}, "shortest_distances_of_other_pairs_Å": {"Mn–Mo": 2.78, "Ba–Mn": 3.42, "Ba–Mo": 3.55}, "lowest_mixture_of_other_formulas": [{"formula": "Ba3MnMo2O9", "space_group": "C2", "share_of_atoms": 0.5, "formation_energy_eV_per_atom": -2.642, "structure_is_from": "OQMD"}, {"formula": "Ba2Mn2O5", "space_group": "Ama2", "share_of_atoms": 0.3, "formation_energy_eV_per_atom": -2.559, "structure_is_from": "our own calculations"}, {"formula": "BaMoO4", "space_group": "I4_1/a", "share_of_atoms": 0.2, "formation_energy_eV_per_atom": -2.666, "structure_is_from": "the Materials Project"}], "energy_above_that_mixture_meV_per_atom": 15}, "measured": ["Measured on Ba2MnMoO6 (Fm-3m): volume 13.62 Å³/atom (diffraction)."], "notes_on_the_results": {"notes": ["Through its 12 O, Ba1 shares faces with 7 Ba, 3 Mn and 4 Mo, and corners with 9 Ba and 3 Mn. Through its 12 O, Ba2 shares faces with 7 Ba, 4 Mn and 3 Mo, and corners with 9 Ba and 3 Mo. Through its 6 O, Mn shares faces with 7 Ba and 1 Mo, and corners with 3 Ba and 3 Mo. Through its 6 O, Mo1 shares faces with 8 Ba, and corners with 6 Mn. Through its 6 O, Mo2 shares faces with 6 Ba and 2 Mn, and corners with 6 Ba.", "The crystal lies 52 meV per atom above another structure of this formula, a measured one (COD 7222334) in space group Fm-3m. That structure has a formation energy of −2.659 eV per atom and 13.8 Å³ per atom, and is listed with 10 atoms in its primitive cell. On its own mesh of k-points, that structure's gap is 1.5 eV in r²SCAN+U (a full calculation may find another magnetic order, and a gap that differs by about 1 eV).", "In rougher runs, whose k-points may differ, another magnetic order lies only 1.6 meV per Mn above the one that is given, and has a gap in r²SCAN+U that is about 0.4 eV wider.", "Occupations of the d shells' natural orbitals, out of 1 for each spin, with U = 1.7 eV on Mn and 2.7 eV on Mo: Mn, majority 0.99 × 2, 0.98, 0.97 × 2 and minority 0.11 × 2, 0.05 × 2, 0.04; Mo1, majority 0.42, 0.41, 0.40, 0.38 × 2 and minority 0.42, 0.40, 0.38, 0.37, 0.35; Mo2, majority 0.43 × 2, 0.42 × 2, 0.36 and minority 0.42 × 2, 0.38, 0.36 × 2."]}, "run_times": {"relaxation_and_ground_state": ["The learned potential PET-OMat, first guess at the structure, which DFT may not use (20 atoms): 11 s on 4 vCPUs (AMD EPYC).", "r²SCAN+U single point, 7 runs (spin-polarised): from 10 s (20 atoms, 25 k-points, light settings) to 25 s (40 atoms, 16 k-points, light settings) on 4 vCPUs (AMD EPYC), summing to 2.0 min.", "r²SCAN+U single point, 7 runs (spin-polarised): from 11 s (40 atoms, 16 k-points, light settings) to 34 s (40 atoms, 100 k-points) on 16 vCPUs, summing to 2.0 min.", "r²SCAN+U relaxation (20 atoms, 32 k-points, spin-polarised, 5 steps): 11 s on 16 vCPUs (AMD EPYC).", "r²SCAN+U single point with band energies, 2 runs (40 atoms, 100 k-points, spin-polarised): 59 s (bands at 29 k-points) and 72 s (bands at 55 k-points) on 16 vCPUs (AMD EPYC).", "Together these used 79 vCPU-minutes."]}}